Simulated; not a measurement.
{"formula": "NaRuO4", "space_group": "I4_1/a", "property": "band gap", "method": {"name": "HSE06, without phonons or spin–orbit coupling", "program": "dft", "known_error": "In our one test on a magnet of a 4d or 5d metal HSE06's gap was about 2 eV wider than the measured one, and in 44 magnetic insulators of 3d metals it missed by 0.7 eV on average."}, "notes": ["HSE06's band edges were sought on its k-mesh, at points where the ground state's bands lie at or near their edges, and where its own levels pointed to a narrower gap. So a place that symmetry doesn't fix is usually taken from those bands, and is only rough.", "An atomic sphere holds only a third to three quarters of a 4d or 5d ion's spin.", "Coordinates of k are in the reciprocal axes of the conventional cell.", "The remaining notes are on the crystal's structure and ground state.", "r²SCAN can choose the wrong magnetic order, or give one to a crystal that really has none."], "caution": "Some of these results are doubtful; see the notes after them.", "structure": {"origin_choice": 2, "cell": {"a": 5.221, "c": 11.826}, "sites": [["Na", "4a", 0, 0.25, 0.125], ["Ru", "4b", 0, 0.25, 0.625], ["O", "16f", 0.1442, 0.0099, 0.7027]], "relaxed_in": "r²SCAN", "starting_structure": "a calculated one from the Alexandria database"}, "values": {"band_gap_eV": 1.42, "gap_type": "indirect", "valence_top_at": "zone-boundary point k = (0.5, 0.5, 0)", "conduction_bottom_at": "Γ", "least_direct_gap_eV": 1.8, "least_direct_gap_at": "near k = (0.13, 0.13, 0)", "sizes_of_the_largest_moments_within_atomic_spheres_μB": {"Ru": 0.38}}, "ground_state": {"method": "r²SCAN", "program": "dft", "energy_above_hull_meV_per_atom": 11, "band_gap_eV": 0.08, "magnetic_order": "antiferromagnetic"}, "notes_on_the_results": {"notes": ["HSE06 can hold up moments and open a false gap in a compound of a 4d or 5d metal that is really a metal, as many ruthenates and molybdates are.", "The remaining notes are on the crystal's structure and ground state.", "The ground state leaves out spin–orbit coupling, which is strong on Ru, and can change or remove the moments, and with them the order and any gap."]}, "run_times": {"this_property": ["HSE06 single point with band energies, 2 runs (12 atoms, 45 k-points, spin-polarised): 54 s (bands at 9 k-points) and 61 s (bands at 7 k-points) on 16 vCPUs (Intel Xeon)."]}}